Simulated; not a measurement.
{"formula": "BaEuAu2", "space_group": "Pmn2_1", "property": "magnetic ground state among collinear orders", "method": {"name": "r²SCAN", "program": "dft", "known_error": "On compounds whose moments are Eu's in our tests, it told rightly whether a magnet has a net moment or is an antiferromagnet in 40 of 65, gave a net moment to 25 of the 51 antiferromagnets, and gave moments to all 6 that have no magnetic order. Its competing phases and elements may have used any of our builds. Put on one zero, their energies agreed within 0.13 meV per atom in nine of ten, but about one magnetic run in fifty ended in another state."}, "notes": ["The moments are spins alone, and a site's is that within a sphere whose radius is about 0.4 of its atom's shortest bond.", "The values with spin–orbit coupling rest on a further run, with no atom moved and the spins started along c. All the others leave it out.", "r²SCAN puts Eu's filled 4f levels too high, which narrows the gap of a compound of divalent Eu or closes it, and its volume can be 5% too small.", "r²SCAN can choose the wrong magnetic order in a metal."], "caution": "Some of these results are doubtful; see the notes after them.", "values": {"magnetic_order": "antiferromagnetic", "kind_of_order_is_decided_in_this_method": false, "net_moment_μB_per_formula_unit": 0.0, "site_moments_μB": {"Eu": [6.85, -6.85]}, "with_spin_orbit": {"sizes_of_spin_moments_μB": {"Eu": 6.8}}, "without_it_on_the_same_k_points": {"sizes_of_spin_moments_μB": {"Eu": 6.85}}, "list_of_orders": [{"order": "parallel spins", "energy_meV_per_magnetic_atom": 0}, {"order": "the ground state's order (spins opposed in none of the Eu–Eu pairs at 4.06 Å, none at 4.85 Å and all at 8.05 Å)", "energy_meV_per_magnetic_atom": 0.5}, {"order": "spins opposed in all of the Eu–Eu pairs at 4.06 Å, none at 4.85 Å and all at 8.05 Å", "energy_meV_per_magnetic_atom": 3.8}, {"order": "spins opposed in half of the Eu–Eu pairs at 4.06 Å, none at 4.85 Å and half at 8.05 Å", "energy_meV_per_magnetic_atom": 7.1}]}, "structure": {"cell": {"a": 4.851, "b": 8.064, "c": 6.168}, "sites": [["Ba", "2a", 0, 0.0698, 0], ["Eu", "2a", 0, 0.564, 0.2186], ["Au", "2a", 0, 0.2357, 0.5019], ["Au", "2a", 0, 0.6865, 0.7188]], "relaxed_in": "r²SCAN", "starting_structure": "a calculated one from the Open Quantum Materials Database"}, "ground_state": {"method": "r²SCAN", "program": "dft", "energy_above_hull_meV_per_atom": 14}, "notes_on_the_results": {"notes": ["By their coarse meshes of k-points, the list's energies can be several meV off.", "The magnetic order is undecided, since the lowest states are too close to rank with confidence. One of them has a net moment of 7.2 μB per formula unit, and the values are for another. Spins are parallel out to 7.97 Å, and opposed in all of the Eu–Eu pairs at 8.06 Å and in all at 9.41 Å. The spins form (010) layers 1.0 to 7.0 Å apart, two up and two down.", "This is the lowest state found from seven collinear starts. The list's distances and energies, per Eu, are from rougher runs with fewer k-points, on the structure relaxed from parallel spins. With the full k-points, and relaxed only where that promised a gain, this state lies 3.3 meV per Eu below parallel spins. Relaxing this order promised next to no gain, so its structure is the one to which the parallel start relaxed. The list leaves out further states, from +8.8 up.", "Spin–orbit coupling takes the ground state's density of states at the Fermi level from 0.66 to 0.81 per eV per atom."]}}